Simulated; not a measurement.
{"series": "on β-Si₃N₄(0001) with 6.0 NH₂ and 6.0 NH per nm²: first ZrL₄ binds at N–H and loses L as HL; then NH₃ replaces the grafted group's L with NH₂, releasing HL; and in this step NH₃ replaces the grafted group's L with NH₂, releasing HL", "what_changes": "the ligand L", "about": "These values are gathered from the members' own records, and the series may have further members that aren't given here. A pair of members is compared in the methods that have both. The methods disagree on it if two put it in opposite orders, each by more than any stated margin, and it's otherwise too close to tell if one is within that margin. Signs are counted likewise. A percentage is null where the mean size is within the margin. Agreement between methods doesn't show that they're right.", "quantities": [{"quantity": "the adsorption energy, in eV", "methods_and_checks": [{"for": ["Cl"], "about": "Plane-wave PAW DFT on slabs in VASP 6.6.1, with no zero-point terms. A learned potential proposed the structures, r²SCAN+rVV10 converged them, and any other method is a single point on those. This sort of step missed our check against measurements. Against 4 measured apparent activation energies, of silanes with silica's OH and of water with Al–CH₃, with zero-point terms added, r²SCAN+rVV10 was off by 0.27 eV on average (31% of their mean size), and too low in 2. On the same structures the error was 0.26 eV (30%) in HSE06-D3(BJ), 0.28 eV (33%) in rev-vdW-DF2, 0.48 eV (56%) in RPBE. Of 5 differences over 0.3 eV between those cases, r²SCAN+rVV10 had the right sign in 3, and was off by 0.45 eV (55%) on average. One reference was measured in supercritical CO₂, and one is our slope through two measured rates. No barrier of a metal precursor, or on a nitride, was checked. As a rough test of energies, one molecule's ligand exchanges in r²SCAN+rVV10 released this share of a whole cycle's measured heat, which includes the film's condensation: 72% for Al₂O₃. These checks, and any counts of repeated searches, are from calculations in our DFT code, another code. On our DFT code's structures for 81 cases, VASP's barriers and energies differed from that code's by a mean 0.016 eV in r²SCAN+rVV10 (1.4% of their mean size), by 0.009 eV or less in HSE06-D3(BJ) and RPBE (under 1%), and by 0.031 eV in rev-vdW-DF2 (3%). In the 38 quickest of 64 cases that were repeated whole, r²SCAN+rVV10's values differed by a median 0.013 eV (1%). But three of those searches ended with another path or site, and had values up to fourfold, or 1.5 eV, apart. RPBE has no dispersion term, so can put a state that dispersion binds, as it does a large adsorbed molecule, far too high. The methods' agreement is therefore also counted without it."}, {"for": ["NMe₂"], "about": "Plane-wave PAW DFT on slabs in VASP 6.6.1, with no zero-point terms. A learned potential proposed the structures, r²SCAN+rVV10 converged them, and any other method is a single point on those. This sort of step missed our check against measurements. Against 4 measured apparent activation energies, of silanes with silica's OH and of water with Al–CH₃, with zero-point terms added, r²SCAN+rVV10 was off by 0.27 eV on average (31% of their mean size), and too low in 2. On the same structures the error was 0.26 eV (30%) in HSE06-D3(BJ), 0.28 eV (33%) in rev-vdW-DF2, 0.48 eV (56%) in RPBE. Of 5 differences over 0.3 eV between those cases, r²SCAN+rVV10 had the right sign in 3, and was off by 0.45 eV (55%) on average. One reference was measured in supercritical CO₂, and one is our slope through two measured rates. No barrier of a metal precursor, or on a nitride, was checked. As a rough test of energies, one molecule's ligand exchanges in r²SCAN+rVV10 released this share of a whole cycle's measured heat, which includes the film's condensation: 72% for Al₂O₃. These checks, and any counts of repeated searches, are from calculations in our DFT code, another code. On our DFT code's structures for 81 cases, VASP's barriers and energies differed from that code's by a mean 0.016 eV in r²SCAN+rVV10 (1.4% of their mean size), by 0.009 eV or less in HSE06-D3(BJ) and RPBE (under 1%), and by 0.031 eV in rev-vdW-DF2 (3%). In the 38 quickest of 64 cases that were repeated whole, r²SCAN+rVV10's values differed by a median 0.013 eV (1%). But three of those searches ended with another path or site, and had values up to fourfold, or 1.5 eV, apart. RPBE has no dispersion term, so can put a state that dispersion binds, as it does a large adsorbed molecule, far too high. The methods' agreement is therefore also counted without it. A value “on a cluster” is a hybrid's on the slab, corrected to the named method on a cluster that is cut from it, and so isn't independent of that hybrid's."}], "members": [{"member": "Cl", "r²SCAN+rVV10": -0.51, "HSE06-D3(BJ)": -0.49, "rev-vdW-DF2": -0.47, "RPBE": -0.24}, {"member": "NMe₂", "note": "In its adsorbed state a bond of the surface's own has already changed.", "r²SCAN+rVV10": -0.58, "CCSD(T) on a cluster": -0.54, "HSE06-D3(BJ)": -0.59, "rev-vdW-DF2": -0.52, "RPBE": -0.26, "ωB97M-V on a cluster": -0.56}], "agreement": {"margin": 0.03, "all methods but RPBE and CCSD(T) on a cluster and ωB97M-V on a cluster": {"on_each_member's_sign": {"agree": 2, "disagree": 0}, "on_each_pair's_order": {"agree": 1, "disagree": 0}}, "all methods": {"on_each_member's_sign": {"agree": 2, "disagree": 0}, "on_each_pair's_order": {"agree": 0, "disagree": 0, "too_close_to_tell": 1}}, "HSE06-D3(BJ) against r²SCAN+rVV10": {"on_each_member's_sign": {"agree": 2, "disagree": 0}, "on_each_pair's_order": {"agree": 1, "disagree": 0}, "mean_difference": 0.005, "mean_absolute_difference_as_percent_of_the_mean_size": 2.8, "mean_absolute_difference_in_changes_between_members_as_percent_of_their_mean_size": 42.9}, "rev-vdW-DF2 against r²SCAN+rVV10": {"on_each_member's_sign": {"agree": 2, "disagree": 0}, "on_each_pair's_order": {"agree": 1, "disagree": 0}, "mean_difference": 0.05, "mean_absolute_difference_as_percent_of_the_mean_size": 9.2, "mean_absolute_difference_in_changes_between_members_as_percent_of_their_mean_size": 28.6}, "RPBE against r²SCAN+rVV10": {"on_each_member's_sign": {"agree": 2, "disagree": 0}, "on_each_pair's_order": {"agree": 0, "disagree": 0, "too_close_to_tell": 1}, "mean_difference": 0.295, "mean_absolute_difference_as_percent_of_the_mean_size": 54.1, "mean_absolute_difference_in_changes_between_members_as_percent_of_their_mean_size": 71.4}}}, {"quantity": "the reaction energy, in eV", "methods_and_checks": [{"for": ["Cl"], "about": "Plane-wave PAW DFT on slabs in VASP 6.6.1, with no zero-point terms. A learned potential proposed the structures, r²SCAN+rVV10 converged them, and any other method is a single point on those. This sort of step missed our check against measurements. Against 4 measured apparent activation energies, of silanes with silica's OH and of water with Al–CH₃, with zero-point terms added, r²SCAN+rVV10 was off by 0.27 eV on average (31% of their mean size), and too low in 2. On the same structures the error was 0.26 eV (30%) in HSE06-D3(BJ), 0.28 eV (33%) in rev-vdW-DF2, 0.48 eV (56%) in RPBE. Of 5 differences over 0.3 eV between those cases, r²SCAN+rVV10 had the right sign in 3, and was off by 0.45 eV (55%) on average. One reference was measured in supercritical CO₂, and one is our slope through two measured rates. No barrier of a metal precursor, or on a nitride, was checked. As a rough test of energies, one molecule's ligand exchanges in r²SCAN+rVV10 released this share of a whole cycle's measured heat, which includes the film's condensation: 72% for Al₂O₃. These checks, and any counts of repeated searches, are from calculations in our DFT code, another code. On our DFT code's structures for 81 cases, VASP's barriers and energies differed from that code's by a mean 0.016 eV in r²SCAN+rVV10 (1.4% of their mean size), by 0.009 eV or less in HSE06-D3(BJ) and RPBE (under 1%), and by 0.031 eV in rev-vdW-DF2 (3%). In the 38 quickest of 64 cases that were repeated whole, r²SCAN+rVV10's values differed by a median 0.013 eV (1%). But three of those searches ended with another path or site, and had values up to fourfold, or 1.5 eV, apart. RPBE has no dispersion term, so can put a state that dispersion binds, as it does a large adsorbed molecule, far too high. The methods' agreement is therefore also counted without it."}, {"for": ["NMe₂"], "about": "Plane-wave PAW DFT on slabs in VASP 6.6.1, with no zero-point terms. A learned potential proposed the structures, r²SCAN+rVV10 converged them, and any other method is a single point on those. This sort of step missed our check against measurements. Against 4 measured apparent activation energies, of silanes with silica's OH and of water with Al–CH₃, with zero-point terms added, r²SCAN+rVV10 was off by 0.27 eV on average (31% of their mean size), and too low in 2. On the same structures the error was 0.26 eV (30%) in HSE06-D3(BJ), 0.28 eV (33%) in rev-vdW-DF2, 0.48 eV (56%) in RPBE. Of 5 differences over 0.3 eV between those cases, r²SCAN+rVV10 had the right sign in 3, and was off by 0.45 eV (55%) on average. One reference was measured in supercritical CO₂, and one is our slope through two measured rates. No barrier of a metal precursor, or on a nitride, was checked. As a rough test of energies, one molecule's ligand exchanges in r²SCAN+rVV10 released this share of a whole cycle's measured heat, which includes the film's condensation: 72% for Al₂O₃. These checks, and any counts of repeated searches, are from calculations in our DFT code, another code. On our DFT code's structures for 81 cases, VASP's barriers and energies differed from that code's by a mean 0.016 eV in r²SCAN+rVV10 (1.4% of their mean size), by 0.009 eV or less in HSE06-D3(BJ) and RPBE (under 1%), and by 0.031 eV in rev-vdW-DF2 (3%). In the 38 quickest of 64 cases that were repeated whole, r²SCAN+rVV10's values differed by a median 0.013 eV (1%). But three of those searches ended with another path or site, and had values up to fourfold, or 1.5 eV, apart. RPBE has no dispersion term, so can put a state that dispersion binds, as it does a large adsorbed molecule, far too high. The methods' agreement is therefore also counted without it. A value “on a cluster” is a hybrid's on the slab, corrected to the named method on a cluster that is cut from it, and so isn't independent of that hybrid's."}], "members": [{"member": "Cl", "r²SCAN+rVV10": 1.35, "HSE06-D3(BJ)": 1.38, "rev-vdW-DF2": 1.29, "RPBE": 1.27}, {"member": "NMe₂", "note": "In RPBE another of its products lies lower.", "r²SCAN+rVV10": 0.22, "HSE06-D3(BJ)": 0.2, "rev-vdW-DF2": 0.23, "RPBE": -0.1}], "agreement": {"margin": 0.03, "all methods but RPBE": {"on_each_member's_sign": {"agree": 2, "disagree": 0}, "on_each_pair's_order": {"agree": 1, "disagree": 0}}, "all methods": {"on_each_member's_sign": {"agree": 1, "disagree": 1}, "on_each_pair's_order": {"agree": 1, "disagree": 0}}, "HSE06-D3(BJ) against r²SCAN+rVV10": {"on_each_member's_sign": {"agree": 2, "disagree": 0}, "on_each_pair's_order": {"agree": 1, "disagree": 0}, "mean_difference": 0.005, "mean_absolute_difference_as_percent_of_the_mean_size": 3.2, "mean_absolute_difference_in_changes_between_members_as_percent_of_their_mean_size": 4.4}, "rev-vdW-DF2 against r²SCAN+rVV10": {"on_each_member's_sign": {"agree": 2, "disagree": 0}, "on_each_pair's_order": {"agree": 1, "disagree": 0}, "mean_difference": -0.025, "mean_absolute_difference_as_percent_of_the_mean_size": 4.5, "mean_absolute_difference_in_changes_between_members_as_percent_of_their_mean_size": 6.2}, "RPBE against r²SCAN+rVV10": {"on_each_member's_sign": {"agree": 1, "disagree": 1}, "on_each_pair's_order": {"agree": 1, "disagree": 0}, "mean_difference": -0.2, "mean_absolute_difference_as_percent_of_the_mean_size": 25.5, "mean_absolute_difference_in_changes_between_members_as_percent_of_their_mean_size": 21.2}}}]}